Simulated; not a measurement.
{"formula": "Cu6VWSe8", "space_group": "F-43m", "property": "relaxed structure and formation energy", "method": {"name": "r²SCAN", "program": "dft", "known_error": "On compounds other than oxides and halides in our tests, it missed measured formation enthalpies by 0.06 eV per atom and volumes by 1.6% on average. Its competing phases and elements may have used any of our builds. Put on one zero, their energies agreed within 0.13 meV per atom in nine of ten, but about one magnetic run in fifty ended in another state."}, "notes": ["A learned potential took the relaxation's first steps, and DFT finished it. No distortion of lower symmetry was looked for, except any that an order of spins or orbitals brings, so the crystal may be unstable against one.", "The values with spin–orbit coupling rest on a further run, with no atom moved and the spins started along c. All the others leave it out.", "The hull is built from a list of measured and predicted phases of these elements, in the same method. Most of those were relaxed by a learned potential and then loosely by DFT, which in a few left the potential's cell as it was.", "In our tests the cohesive energies of 22 transition metals missed by 0.4 eV per atom on average, and a compound carries its elements' errors in proportion.", "A label such as Se1 counts that element's sites, in the structure's order.", "The formation energy is relative to fcc Cu, bcc V, bcc W and trigonal Se.", "Our list of phases has no other structure of this formula, so none was compared.", "r²SCAN can choose the wrong magnetic order, or give one to a crystal that really has none."], "caution": "Some of these results are doubtful; see the notes after them.", "values": {"formation_energy_eV_per_atom": -0.439, "energy_above_hull_meV_per_atom": 25, "cohesive_energy_eV_per_atom": 3.95, "band_gap_eV": 0.13, "density_g_per_cm3": 5.84, "volume_Å3_per_atom": 22.16, "magnetic_order": "ferromagnetic", "kind_of_order_is_decided_in_this_method": false, "net_moment_μB_per_formula_unit": 1.0, "formation_energy_with_spin_orbit_eV_per_atom": -0.435, "band_gap_with_spin_orbit_eV": 0.1, "dimensions_of_bonding": 3, "is_polar": false, "nearest_neighbours_Å": {"V–Se": 2.39, "W–Se": 2.39, "Cu–Se": 2.41}, "neighbours": {"Cu": "4 Se (2 at 2.41 and 2 at 2.42 Å), 1 W at 2.80 Å and 1 V at 2.82 Å [CuSe₄ tetrahedron]", "V": "4 Se at 2.39 Å and 6 Cu at 2.82 Å [VSe₄ tetrahedron]", "W": "4 Se at 2.39 Å and 6 Cu at 2.80 Å [WSe₄ tetrahedron]", "Se1": "1 V at 2.39 Å and 3 Cu at 2.42 Å", "Se2": "1 W at 2.39 Å and 3 Cu at 2.41 Å"}, "shortest_distances_of_other_pairs_Å": {"Cu–Cu": 3.96}, "lowest_mixture_of_other_formulas": [{"formula": "Cu3VSe4", "space_group": "P-43m", "share_of_atoms": 0.5, "formation_energy_eV_per_atom": -0.576, "structure_is_from": "the Materials Project"}, {"formula": "Cu2WSe4", "space_group": "I-42m", "share_of_atoms": 0.438, "formation_energy_eV_per_atom": -0.403, "structure_is_from": "the Materials Project"}, {"formula": "Cu", "share_of_atoms": 0.062}], "energy_above_that_mixture_meV_per_atom": 25}, "structure": {"cell": {"a": 11.235}, "sites": [["Cu", "24f", 0.2509, 0, 0], ["V", "4a", 0, 0, 0], ["W", "4b", 0.5, 0.5, 0.5], ["Se", "16e", 0.1226, 0.1226, 0.1226], ["Se", "16e", 0.623, 0.623, 0.623]], "relaxed_in": "r²SCAN", "before_relaxation": {"source": "a calculated one, made by putting other elements into a structure from the Materials Project or the Crystallography Open Database and relaxing it with the learned potential PET-OMat", "space_group": "F-43m", "cell": {"a": 11.248}, "sites": [["Cu", "24f", 0.2486, 0, 0], ["V", "4a", 0, 0, 0], ["W", "4b", 0.5, 0.5, 0.5], ["Se", "16e", 0.1229, 0.1229, 0.1229], ["Se", "16e", 0.6242, 0.6242, 0.6242]]}}, "notes_on_the_results": {"notes": ["Opposed spins lay about as low or lower in the rougher runs, and that order may not have been relaxed in the structure by which parallel spins then gained, so the kind of order isn't decided.", "Through its 4 Se, Cu shares edges with 1 V and 1 W, and corners with 8 Cu (Cu–Se–Cu 110 to 111°). Through its 4 Se, V shares edges with 6 Cu. Through its 4 Se, W shares edges with 6 Cu.", "A distortion to a lower symmetry strains the crystal by up to 0.9% and shifts atoms by up to 0.03 Å, which is averaged out in the structure that is given.", "Whether the band gap is direct is left open, since the calculated cell is nearly 8 copies of a smaller one, whose bands it folds together.", "Spin–orbit coupling changes the gap by at most a third, and on average narrows the direct gaps by under a third of the least one, so the bands are taken not to be inverted by it. Its band edges weren't searched for again with spin–orbit coupling, so its gap with that may be too wide.", "Calculated moments can open a gap as narrow as this crystal's in one that is really a metal, as r²SCAN's do in TaSe₂, though a real gap may also be wider."]}, "run_times": {"relaxation_and_ground_state": ["The learned potential PET-OMat, first guess at the structure, which DFT may not use (16 atoms): 10 s on 4 vCPUs (AMD EPYC).", "r²SCAN single point, 12 runs: from 11 s (16 atoms, 4×4×4 k-mesh, spin-polarised, light settings) to 2.4 min (16 atoms, 9×9×9 k-mesh, spin-polarised) on 4 vCPUs, summing to 9.3 min.", "r²SCAN single point, 2 runs (32 atoms, spin-polarised): 86 s (256 k-points) and 2.1 min (64 k-points, light settings) on 16 vCPUs.", "r²SCAN single point (32 atoms, 64 k-points, spin-polarised, light settings): 4 s on one H100 GPU.", "r²SCAN relaxation (16 atoms, 5×5×5 k-mesh, spin-polarised, 6 steps): 57 s on 4 vCPUs (AMD EPYC).", "r²SCAN relaxation, 3 runs (spin-polarised): from 35 s (16 atoms, 5×5×5 k-mesh, 6 steps) to 1.9 min (16 atoms, 9×9×9 k-mesh, 2 steps) on 16 vCPUs, summing to 3.5 min.", "r²SCAN single point (32 atoms, 64 k-points, spin-polarised, light settings): 50 s on 16 vCPUs (AMD EPYC).", "r²SCAN single point with band energies (16 atoms, 5×5×5 k-mesh, bands at 61 k-points, spin-polarised): 5 s on one H100 GPU.", "r²SCAN single point with band energies (16 atoms, 5×5×5 k-mesh, bands at 36 k-points, spin-polarised): 2.4 min on 4 vCPUs (Intel Xeon 6975P-C).", "r²SCAN single point with band energies (16 atoms, 75 k-points, bands at 15 k-points, spin-polarised): 87 s on 4 vCPUs (Intel Xeon 6975P-C).", "r²SCAN+SOC single point with band energies (16 atoms, 75 k-points, bands at 15 k-points): 3.5 min on 16 vCPUs (AMD EPYC).", "Together these used 4.0 vCPU-hours and 9 s of an H100."]}}